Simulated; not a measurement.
{"formula": "NaVIO6", "space_group": "P312", "property": "electric field gradients and quadrupole couplings", "method": {"name": "r²SCAN", "program": "dft", "known_error": "In our tests on 74 crystals, none a known magnet or with a U, 83 quadrupole couplings lay typically 10% from the measured ones, but small ones can be far off, and in four salts with nearly degenerate d orbitals Fe's Mössbauer splittings were mostly 1.6 to 3 times too large."}, "notes": ["The gradients are for atoms at rest. Vzz is the tensor's principal value of largest size. A coupling is the size of eQVzz/h, for the isotope's tabulated quadrupole moment Q (Stone, IAEA, INDC(NDS)-0833, 2021).", "Spin–orbit coupling is left out, which can move the gradients at and beside I. In our tests it moved some heavy elements' by next to nothing, and Bi's in Bi₂Se₃ by over half.", "The remaining notes are on the crystal's structure and ground state.", "r²SCAN can choose the wrong magnetic order, or give one to a crystal that really has none."], "caution": "The crystal's structure or ground state is in some doubt; see the notes after the results.", "structure": {"cell": {"a": 5.103, "c": 5.118}, "sites": [["Na", "1a", 0, 0, 0], ["V", "1d", "1/3", "2/3", 0.5], ["I", "1f", "2/3", "1/3", 0.5], ["O", "6l", 0.388, 0.0045, 0.7087]], "relaxed_in": "r²SCAN", "starting_structure": "a calculated one from the Alexandria database"}, "values": {"sites": {"Na": {"Vzz_1e21_V_per_m2": -0.102, "asymmetry": 0.29, "isotope": "23Na", "quadrupole_coupling_size_MHz": 0.256, "highest_NQR_line_MHz": 0.13}, "V": {"Vzz_1e21_V_per_m2": -8.18, "asymmetry": 0.4, "isotope": "51V", "quadrupole_coupling_size_MHz": 10.3, "highest_NQR_line_MHz": 2.17}, "I": {"Vzz_1e21_V_per_m2": 2.9, "asymmetry": 0.78, "Vzz_axis": "at 68° to its shortest bond (to O)", "isotope": "127I", "quadrupole_coupling_size_MHz": 48.2, "highest_NQR_line_MHz": 13.2}, "O": {"Vzz_1e21_V_per_m2": 12.3, "asymmetry": 0.31, "isotope": "17O", "quadrupole_coupling_size_MHz": 7.59, "highest_NQR_line_MHz": 2.23}}}, "ground_state": {"method": "r²SCAN", "program": "dft", "energy_above_hull_meV_per_atom": 98, "magnetic_order": "antiferromagnetic"}, "notes_on_the_results": {"notes": ["By Löwdin's projections, I's p orbital along the axis of Vzz holds 0.81 electrons, and the two across it 0.83 each on average. These counts move charge from anions to cations, so they compare only between sites with like neighbours, and to about 0.03 electron. In our tests an imbalance of under 0.2 electron followed the gradient poorly.", "The gradients are those of the magnetic state, whose order, uneven filling of the orbitals or slight distortion can give a site a gradient or an asymmetry that the structure's symmetry forbids. Where it makes a site's atoms differ, the largest is given. Vzz runs from +11.8 to +12.3 at O. An NQR line leaves out the hyperfine field of that order, which would split it.", "The remaining notes are on the crystal's structure and ground state.", "In its magnetic order, a distortion strains the crystal by up to 0.3% and shifts atoms by up to 0.01 Å, which is averaged out in the structure that is given.", "Without a U, the gap in r²SCAN of a compound with moments on an open d shell can be several times too narrow."]}, "run_times": {"this_property": ["r²SCAN single point with electric field gradients (18 atoms, 256 k-points, spin-polarised): 62 s on 16 vCPUs (Intel Xeon).", "r²SCAN single point (18 atoms, 256 k-points, spin-polarised): 74 s on 16 vCPUs (Intel Xeon).", "Together these used 36 vCPU-minutes."]}}